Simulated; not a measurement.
{"formula": "Ba2Ga7Ge", "space_group": "P-4m2", "property": "relaxed structure and formation energy", "method": {"name": "r²SCAN", "program": "dft", "known_error": "On alloys and other crystals with few anions or none in our tests, it missed measured formation enthalpies by 0.05 eV per atom and volumes by 1.5% on average. Its competing phases and elements may have used any of our builds. Put on one zero, their energies agreed within 0.13 meV per atom in nine of ten, but about one magnetic run in fifty ended in another state."}, "notes": ["A learned potential took the relaxation's first steps, and DFT finished it. No distortion of lower symmetry was looked for, except any that an order of spins or orbitals brings, so the crystal may be unstable against one.", "The hull is built from a list of measured and predicted phases of these elements, in the same method. Most of those were relaxed by a learned potential and then loosely by DFT, which in a few left the potential's cell as it was.", "The states at the Fermi level are averaged over about 0.1 eV.", "A label such as Ga1 counts that element's sites, in the structure's order.", "The formation energy is relative to bcc Ba, α-Ga and diamond Ge.", "Our list of phases has no other structure of this formula, so none was compared."], "structure": {"cell": {"a": 4.61, "c": 10.599}, "sites": [["Ba", "2g", 0, 0.5, 0.2505], ["Ga", "1a", 0, 0, 0], ["Ga", "1b", 0.5, 0.5, 0], ["Ga", "1c", 0.5, 0.5, 0.5], ["Ga", "2g", 0, 0.5, 0.6267], ["Ga", "2g", 0, 0.5, 0.8723], ["Ge", "1d", 0, 0, 0.5]], "relaxed_in": "r²SCAN", "before_relaxation": {"source": "a calculated one from the Alexandria database", "space_group": "P-4m2", "cell": {"a": 4.685, "c": 10.661}, "sites": [["Ba", "2g", 0, 0.5, 0.2498], ["Ga", "1a", 0, 0, 0], ["Ga", "1b", 0.5, 0.5, 0], ["Ga", "1c", 0.5, 0.5, 0.5], ["Ga", "2g", 0, 0.5, 0.6264], ["Ga", "2g", 0, 0.5, 0.8738], ["Ge", "1d", 0, 0, 0.5]]}}, "values": {"formation_energy_eV_per_atom": -0.483, "energy_above_hull_meV_per_atom": 21, "cohesive_energy_eV_per_atom": 3.27, "band_gap_eV": 0.0, "states_at_fermi_level_per_eV_per_atom": 0.24, "unenhanced_sommerfeld_coefficient_mJ_per_K2_per_mol_of_atoms": 0.57, "density_g_per_cm3": 6.16, "volume_Å3_per_atom": 22.52, "magnetic_order": "none", "dimensions_of_bonding": 3, "is_polar": false, "nearest_neighbours_Å": {"Ga–Ga": 2.6, "Ga–Ge": 2.67, "Ba–Ga": 3.51}, "neighbours": {"Ba": "14 Ga (10 at 3.51 and 4 at 3.52 Å) and 2 Ge at 3.51 Å", "Ga1 and Ga2": "8 Ga (4 at 2.67 and 4 at 3.26 Å) and 4 Ba at 3.52 Å", "Ga3": "4 Ga at 2.67 Å, 4 Ge at 3.26 Å and 4 Ba at 3.51 Å", "Ga4": "3 Ga (1 at 2.60 and 2 at 2.67 Å), 2 Ge at 2.67 Å and 4 Ba at 3.51 Å", "Ga5": "5 Ga (1 at 2.60 and 4 at 2.67 Å) and 4 Ba at 3.51 Å", "Ge": "8 Ga (4 at 2.67 and 4 at 3.26 Å) and 4 Ba at 3.51 Å"}, "lowest_mixture_of_other_formulas": [{"formula": "BaGa4", "space_group": "I4/mmm", "share_of_atoms": 0.75, "formation_energy_eV_per_atom": -0.509, "structure_is_from": "the Materials Project"}, {"formula": "BaGa2Ge2", "space_group": "Pnma", "share_of_atoms": 0.25, "formation_energy_eV_per_atom": -0.49, "structure_is_by_analogy": true}], "energy_above_that_mixture_meV_per_atom": 21}, "notes_on_the_results": {"notes": ["The relaxed crystal is itself among the listed phases, one from Alexandria.", "No moments survive from a start with parallel spins."]}, "run_times": {"relaxation_and_ground_state": ["The learned potential PET-MAD, first guess at the structure, which DFT may not use (10 atoms): 11 s on 4 vCPUs (AMD EPYC).", "r²SCAN single point, 4 runs (10 atoms): from 9 s (144 k-points, light settings) to 18 s (384 k-points) on 4 vCPUs (AMD EPYC), summing to 54 s.", "r²SCAN relaxation (10 atoms, 192 k-points, 5 steps): 12 s on 16 vCPUs (AMD EPYC).", "r²SCAN single point with band energies (10 atoms, 196 k-points, bands at 121 k-points): 18 s on 16 vCPUs (AMD EPYC).", "Together these used 12 vCPU-minutes."]}}